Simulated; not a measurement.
{"formula": "Ba2DySbO6", "space_group": "Fm-3m", "property": "Seebeck coefficient against doping and temperature", "of": {"carriers": "electrons"}, "method": {"name": "Boltzmann equation at a constant relaxation time, on r²SCAN's bands with spin–orbit coupling", "program": "VASP 6.6.1 and BoltzTraP2 26.3.1", "known_error": "In our only tests with gaps over 1 eV in r²SCAN, on three oxides and TiCoSb, whose gaps reach 2.2 eV, it fell short of all 14 measured coefficients, typically by a third."}, "notes": ["The bands are VASP's, with its own PAW files, since our DFT code can't give spin–orbit coupling with the PAW files that we made to hold 4f in the core. So their gap without the coupling can differ from the ground state's.", "BoltzTraP2 interpolated the bands from 69 k-points that symmetry leaves distinct, and misses further points near the edges by about 1 meV.", "Each mass is that of one parabolic band with as many electrons and the same conductivity or Seebeck coefficient.", "While one sign of carrier conducts, the coefficient depends on how the relaxation time changes with energy, and not on its length. The second set of values has scattering in proportion to the density of states, which in doped crystals missed measurements by more, nearly always falling short, and sometimes had the wrong sign.", "Doping only moves the Fermi level in the static crystal's bands, which is crude at 10²¹ per cm³. Phonon drag and polarons are left out, and whether the crystal can be so doped or so heated isn't calculated.", "The remaining notes are on the crystal's structure and ground state.", "Dy is calculated as trivalent, with its 4f electrons held in the core, so their moment and levels are left out. Its PAW file is pslibrary's, regenerated with an added f projector that was set by agreement with VASP.", "The gap in r²SCAN is usually too narrow, but the 4f levels that are left out, above all Pr's and Tb's, can really lie inside a wide gap, and make the real one narrower still.", "The ground state's values with spin–orbit coupling are our DFT code's without it, plus the changes that VASP finds in r²SCAN, since our DFT code can't add it with our PAW files that hold 4f electrons in the core."], "structure": {"cell": {"a": 8.434}, "sites": [["Ba", "8c", 0.25, 0.25, 0.25], ["Dy", "4a", 0, 0, 0], ["Sb", "4b", 0.5, 0.5, 0.5], ["O", "24e", 0.2639, 0, 0]], "relaxed_in": "r²SCAN", "starting_structure": "a measured one from the Crystallography Open Database"}, "values": {"net_doping_per_cm3": [1e+18, 1e+19, 1e+20, 1e+21], "seebeck_coefficient_microvolt_per_K": {"300 K": [-376, -188, -62, -37], "600 K": [-479, -286, -138, -72], "900 K": [-565, -371, -206, -102]}, "seebeck_coefficient_with_scattering_by_density_of_states_microvolt_per_K": {"300 K": [-325, -145, -22, -12], "600 K": [-412, -219, -52, -15], "900 K": [-466, -271, -92, -17]}, "conductivity_over_relaxation_time_1e18_per_ohm_m_s": {"300 K": [0.069, 0.68, 6.2, 47], "600 K": [0.065, 0.64, 5.9, 45], "900 K": [0.059, 0.59, 5.5, 43]}, "fermi_level_above_the_conduction_band_bottom_eV": {"300 K": [-0.05, 0.02, 0.18, 0.46], "600 K": [-0.15, -0.02, 0.15, 0.45], "900 K": [-0.29, -0.11, 0.11, 0.42]}, "conductivity_mass_in_electron_masses": {"300 K": [0.41, 0.42, 0.45, 0.6], "600 K": [0.44, 0.44, 0.48, 0.62], "900 K": [0.47, 0.48, 0.51, 0.66]}, "seebeck_mass_in_electron_masses": {"300 K": [0.4, 0.4, 0.45, 1.2], "600 K": [0.45, 0.45, 0.59, 1.2], "900 K": [0.58, 0.6, 0.73, 1.2]}, "highest_power_factor_over_relaxation_time_1e10_W_per_m_K2_s": {"300 K": 7.1, "600 K": 24, "900 K": 45}, "doping_at_that_power_factor_per_cm3": {"300 K": 5e+20, "600 K": 7e+20, "900 K": 9e+20}, "seebeck_coefficient_at_that_power_factor_microvolt_per_K": {"300 K": -51, "600 K": -82, "900 K": -106}, "with_a_coefficient_of_at_least_100_microvolt_per_K": {"highest_power_factor_over_relaxation_time_1e10_W_per_m_K2_s": {"300 K": 2.6, "600 K": 22}, "doping_at_that_power_factor_per_cm3": {"300 K": 2e+19, "600 K": 4e+20}, "seebeck_coefficient_at_that_power_factor_microvolt_per_K": {"300 K": -129, "600 K": -100}}, "gap_of_these_bands_eV": 4.65}, "ground_state": {"method": "r²SCAN", "program": "our DFT code", "energy_above_hull_meV_per_atom": 0, "magnetic_order_without_4f_moments": "none"}, "notes_on_the_results": {"notes": ["The bands have a gap of 4.65 eV, against a gap of 4.65 eV without spin–orbit coupling. The 4f electrons of Dy are held in the core. That leaves out their moments, which would scatter the carriers, and their levels, which may lie in the gap and trap them.", "Within 0.3 eV of their bottom, the conduction bands have minima at Γ (one valley) and at X (3 valleys, 0.26 eV higher). Valleys with a barrier of under 15 meV between them count as one.", "The highest power factor is sought among the dopings of 10¹⁷ to 10²¹ per cm³ that give the coefficient the carriers' own sign, and leave the Fermi level within 0.5 eV of the gap. At 300 and 600 K its coefficient is under 100 μV/K in size, so the carriers' own conduction of heat would leave a poor thermoelectric."]}, "run_times": {"this_property": ["VASP, r²SCAN single point, 2 runs (10 atoms): 26 s (3×3×3 k-mesh, light settings) and 69 s (5×5×5 k-mesh) on 4 vCPUs (AMD EPYC).", "VASP, r²SCAN single point with band energies (10 atoms, 4×4×4 k-mesh, bands at 34 k-points): 2.4 min on 4 vCPUs (AMD EPYC).", "VASP, r²SCAN+SOC single point with band energies, 3 runs (10 atoms, 4×4×4 k-mesh): from 9.5 min (bands at 10 k-points) to 26 min (bands at 63 k-points) on 4 vCPUs (AMD EPYC), summing to 48 min.", "BoltzTraP2, band interpolation and Boltzmann transport (10 atoms, 24 bands, 69 irreducible k-points): 7 s on 4 vCPUs (AMD EPYC).", "BoltzTraP2, band interpolation and search for valleys (10 atoms, 24 bands, 69 irreducible k-points): 2 s on 4 vCPUs (AMD EPYC).", "Together these used 3.5 vCPU-hours."]}}